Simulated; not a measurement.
{"formula": "TmBO3", "space_group": "C2/c", "property": "refractive index and optical absorption", "method": {"name": "r²SCAN by independent particles, moved to HSE06's gap, without excitons, local fields, phonons or spin–orbit coupling", "program": "our DFT code", "known_error": "We have no test with 4f electrons held in the core, and in our tests on 54 other crystals with direct gaps over 1.2 eV, it missed the refractive index measured below the gap by 3% on average."}, "notes": ["The 4f electrons of Tm are held in the core, so every transition from or to them is missing, and the real crystal can absorb light below these onsets.", "The onsets share the error of HSE06's gap. In our tests on 19 crystals other than halides to which it gave over 6 eV, HSE06 missed the measured gap, mostly an edge of absorption, by 0.65 eV on average, and was usually too narrow.", "Coordinates of k are in the reciprocal axes of the conventional cell.", "The remaining notes are on the crystal's structure and ground state.", "Tm is calculated as trivalent, with its 4f electrons held in the core, so their moment and levels are left out. Its PAW file is pslibrary's, regenerated with an added f projector that was set by agreement with VASP.", "Tm's empty 4f level may really lie below the conduction band, and narrow the gap.", "The gap in r²SCAN is usually too narrow, unless a real 4f level lies inside it."], "caution": "The crystal's structure or ground state is in some doubt; see the notes after the results.", "structure": {"cell": {"a": 11.15, "b": 6.448, "c": 9.44, "beta": 112.76}, "sites": [["Tm", "4c", 0.25, 0.25, 0], ["Tm", "8f", 0.0855, 0.2443, 0.4994], ["B", "4e", 0, 0.8263, 0.25], ["B", "8f", 0.1209, 0.4613, 0.2466], ["O", "4e", 0, 0.3626, 0.25], ["O", "8f", 0.0489, 0.0641, 0.8935], ["O", "8f", 0.1097, 0.3072, 0.7481], ["O", "8f", 0.1256, 0.4075, 0.1001], ["O", "8f", 0.2241, 0.4059, 0.3896]], "relaxed_in": "r²SCAN", "starting_structure": "a guess, made by putting other elements into another crystal's structure, and relaxing or resizing it with learned potentials"}, "values": {"refractive_index_at_long_wavelengths": 1.78, "electronic_permittivity": 3.15, "refractive_index_at_589_nm": 1.79, "birefringence_at_long_wavelengths": 0.01, "birefringence_at_589_nm": 0.01, "abbe_number": 73, "onset_of_direct_absorption_at_1_per_μm_eV": 7.75, "onset_above_band_gap_eV": 0.2, "onset_of_direct_absorption_at_10_per_μm_eV": 8.09, "direct_absorption_at_589_nm_per_μm": 0, "efficiency_of_an_ideal_solar_cell_0.5_μm_thick_by_direct_absorption_percent": 0.0}, "ground_state": {"method": "r²SCAN", "program": "our DFT code", "energy_above_hull_meV_per_atom": 0, "magnetic_order_without_4f_moments": "none"}, "notes_on_the_results": {"notes": ["Every transition is moved up by 1.19 eV, which makes the least direct gap 7.58 eV, as in HSE06. The band gap in HSE06 is 7.55 eV, and without phonons nothing is absorbed between the two.", "The transition across r²SCAN's least direct gap, at the zone-boundary point k = (1, 0, 0), is weak: its Kane energy 2|p|²/m is 0.22 eV, as a mean over polarisations. The first transition at that point whose mean Kane energy is 1 eV or more lies 1.41 eV higher.", "Some polarisation reaches 1 per μm at 7.62 eV, and at 7.92 eV all of them do, a spread of 0.30 eV. The first polarisation lies perpendicular to the ab plane and the last at 12° from a, 80° apart.", "Up to 15 eV, the mean ε₂, smoothed by 0.1 eV, has a peak of 4.9 at 10.7 eV.", "The remaining notes are on the crystal's structure and ground state.", "Only estimates put some other structures of this formula higher, so one may still be lower. They rest partly on a stored DFT result in VASP's r²SCAN, shifted by a fit to the scale of our DFT code's r²SCAN, and partly on structures that a learned potential relaxed, and DFT didn't."]}, "run_times": {"this_property": ["Our DFT code, HSE06 single point with band energies (30 atoms, 18 k-points, bands at 5 k-points): 4.4 min on 16 vCPUs (Intel Xeon).", "Our DFT code, r²SCAN single point with independent-particle optics (30 atoms, 63 k-points, 206 bands, k·p interpolation between the k-points): 46 s on 16 vCPUs (Intel Xeon).", "Our DFT code, r²SCAN single point with independent-particle optics (30 atoms, 63 k-points, 1 k-point for the optics, 84 empty bands): 14 s on 16 vCPUs (Intel Xeon).", "Together these used 87 vCPU-minutes."]}}